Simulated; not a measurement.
{"material": "amorphous Ta₀.₉Sm₀.₁O₂.₄ on GaN", "family": "amorphous insulators on GaN and silicon carbide", "design": {"channel": "GaN", "host": "Ta", "guest": "Sm", "share": 0.1, "nitrogen": 0}, "what": "one periodic stack of amorphous Ta₀.₉Sm₀.₁O₂.₄ and GaN(0001), with two interfaces", "formula": "Ga120Sm3Ta27H18N120O81", "method": "Quenched from the melt with the learned potential PET-MAD, and partly relaxed in r²SCAN (our DFT code) with the channel's inner planes held. The barriers use this stack's line-up, HSE06 edges for the channel, and dielectric-dependent PBE0 edges for the vibrating glass. The channel is two mirrored halves, whose backs are capped with hydrogen and face each other across a gap.", "check_against_measurements": {"summary": "Barriers for holes were compared with 18 photoemission values from three groups, mostly of simple oxides on GaN. A change of insulator within one group's values was 0.63 eV off, against 1.03 eV for predicting no change, but among the metal oxides alone it was hardly better than predicting no change. Barriers for electrons failed the same check (1.6 eV off, no better than no change), and oxynitrides, the interface's own dipole and the other properties are unchecked.", "properties": {"barrier for holes": {"bar": "missed, with an error in a change of 0.63 eV, where 0.5 was allowed and predicting no change gives 1.03", "least_change_taken_as_resolved": "0.65 eV"}}, "failed": {"barrier for electrons": "an error in a change of 1.63 eV, against a bar of 0.50 and 1.60 for predicting no change"}}, "known_limit": "Against 12 measured cases on GaN and SiC, ten of this method's conduction edges were within about 0.8 eV, as often high as low. MgO's was about 3 eV too low, and that of an oxide of Al and Ti 1.5 eV too high. So a change in the barrier for electrons between insulators was no better than predicting none. Where our DFT code holds a lanthanide's 4f shell in the core, it uses pslibrary's PAW files with an added f projector. That projector was set by agreement with VASP, so a repeat in VASP isn't wholly independent.", "caveats": ["The learned potential treated Sm as Y. DFT has Sm with its 4f shell in the core, so the edges leave out any 4f levels.", "By our own rule, a cell is partly crystallised if its cations' strongest Bragg peak is over half a perfect crystal's. Glassy ones have 0.15 to 0.4 of it, and some lie between.", "The hybrid's gaps of these glasses can miss those of real films by about 2 eV either way. Silica's is 9.9 eV against a measured 8.9 (Afanas'ev and Stesmans, 2000), and MgO's barriers on GaN are 2.3 eV for holes and 0.1 for electrons, against a measured 1.2 and 2.8 (Supardan and colleagues, 2019)."], "against_photoemission": "This very pair wasn't compared. In the check's Ta₂O₅ on GaN, the insulator's conduction edge over the channel's valence edge is 0.78 eV above one group's measured value, and the barrier for holes is 0.44 eV above one group's measured value. This design may miss by another amount.", "quench_ps": 13.8, "partly_crystallised": false, "strongest_bragg_peak_of_the_cations": 0.268, "barriers_ev": {"electrons": 1.195, "holes": 1.322}, "r2scan_gap_at_one_k_point_ev": 2.397, "largest_force_left_ev_angstrom": 0.098, "structure_from_learned_potential": {"lattice_angstrom": [[9.567, 5.524, 0.0], [-9.567, 5.524, 0.0], [0.0, 0.0, 45.993]], "sites_fractional": [["Ga", 0.0012, 0.504, 0.6091], ["Ga", 0.1668, 0.8383, 0.6095], ["Ga", 0.0009, 0.0028, 0.6087], ["Ga", 0.1675, 0.3421, 0.6109], ["Ga", 0.3369, 0.6718, 0.6111], ["Ga", 0.3373, 0.1725, 0.6089], ["Ga", 0.5009, 0.5026, 0.6098], ["Ga", 0.6676, 0.8397, 0.609], ["Ga", 0.4991, 0.0022, 0.6082], ["Ga", 0.6725, 0.3413, 0.6104], ["Ga", 0.8377, 0.6735, 0.6108], ["Ga", 0.8361, 0.17, 0.6104], ["N", 0.1695, 0.6714, 0.5969], ["N", 0.3329, 0.0042, 0.5951], ["N", 0.1692, 0.1739, 0.5972], ["N", 0.3357, 0.5049, 0.5965], ["N", 0.5, 0.8365, 0.5947], ["N", 0.5046, 0.3375, 0.5955], ["N", 0.6689, 0.671, 0.5972], ["N", 0.8354, 0.0049, 0.5955], ["N", 0.6689, 0.1716, 0.5972], ["N", 0.8354, 0.5064, 0.5957], ["N", 0.0011, 0.8365, 0.595], ["N", 0.0001, 0.3369, 0.5954], ["Ga", 0.1675, 0.6674, 0.5541], ["Ga", 0.3329, 0.0003, 0.5532], ["Ga", 0.1672, 0.1681, 0.554], ["Ga", 0.3335, 0.5008, 0.554], ["Ga", 0.4995, 0.8331, 0.5532], ["Ga", 0.501, 0.3339, 0.5535], ["Ga", 0.6673, 0.6671, 0.5541], ["Ga", 0.8335, 0.0008, 0.5534], ["Ga", 0.6674, 0.1677, 0.554], ["Ga", 0.8335, 0.5009, 0.5536], ["Ga", 0.0, 0.8332, 0.5533], ["Ga", 0.0, 0.3336, 0.5535], ["N", 0.0, 0.5, 0.5397], ["N", 0.1667, 0.8333, 0.5397], ["N", 0.0, 0.0, 0.5397], ["N", 0.1667, 0.3333, 0.5397], ["N", 0.3333, 0.6667, 0.5397], ["N", 0.3333, 0.1667, 0.5397], ["N", 0.5, 0.5, 0.5397], ["N", 0.6667, 0.8333, 0.5397], ["N", 0.5, 0.0, 0.5397], ["N", 0.6667, 0.3333, 0.5397], ["N", 0.8333, 0.6667, 0.5397], ["N", 0.8333, 0.1667, 0.5397], ["Ga", 0.0, 0.5, 0.4971], ["Ga", 0.1667, 0.8333, 0.4971], ["Ga", 0.0, 0.0, 0.4971], ["Ga", 0.1667, 0.3333, 0.4971], ["Ga", 0.3333, 0.6667, 0.4971], ["Ga", 0.3333, 0.1667, 0.4971], ["Ga", 0.5, 0.5, 0.4971], ["Ga", 0.6667, 0.8333, 0.4971], ["Ga", 0.5, 0.0, 0.4971], ["Ga", 0.6667, 0.3333, 0.4971], ["Ga", 0.8333, 0.6667, 0.4971], ["Ga", 0.8333, 0.1667, 0.4971], ["N", 0.1667, 0.6667, 0.4832], ["N", 0.3333, 1.0, 0.4832], ["N", 0.1667, 0.1667, 0.4832], ["N", 0.3333, 0.5, 0.4832], ["N", 0.5, 0.8333, 0.4832], ["N", 0.5, 0.3333, 0.4832], ["N", 0.6667, 0.6667, 0.4832], ["N", 0.8333, 1.0, 0.4832], ["N", 0.6667, 0.1667, 0.4832], ["N", 0.8333, 0.5, 0.4832], ["N", 0.0, 0.8333, 0.4832], ["N", 1.0, 0.3333, 0.4832], ["Ga", 0.1667, 0.6667, 0.4406], ["Ga", 0.3333, 1.0, 0.4406], ["Ga", 0.1667, 0.1667, 0.4406], ["Ga", 0.3333, 0.5, 0.4406], ["Ga", 0.5, 0.8333, 0.4406], ["Ga", 0.5, 0.3333, 0.4406], ["Ga", 0.6667, 0.6667, 0.4406], ["Ga", 0.8333, 1.0, 0.4406], ["Ga", 0.6667, 0.1667, 0.4406], ["Ga", 0.8333, 0.5, 0.4406], ["Ga", 0.0, 0.8333, 0.4406], ["Ga", 1.0, 0.3333, 0.4406], ["N", 0.0, 0.5, 0.4267], ["N", 0.1667, 0.8333, 0.4267], ["N", 0.0, 0.0, 0.4267], ["N", 0.1667, 0.3333, 0.4267], ["N", 0.3333, 0.6667, 0.4267], ["N", 0.3333, 0.1667, 0.4267], ["N", 0.5, 0.5, 0.4267], ["N", 0.6667, 0.8333, 0.4267], ["N", 0.5, 0.0, 0.4267], ["N", 0.6667, 0.3333, 0.4267], ["N", 0.8333, 0.6667, 0.4267], ["N", 0.8333, 0.1667, 0.4267], ["Ga", 0.0, 0.5, 0.3842], ["Ga", 0.1667, 0.8333, 0.3842], ["Ga", 0.0, 0.0, 0.3842], ["Ga", 0.1667, 0.3333, 0.3842], ["Ga", 0.3333, 0.6667, 0.3842], ["Ga", 0.3333, 0.1667, 0.3842], ["Ga", 0.5, 0.5, 0.3842], ["Ga", 0.6667, 0.8333, 0.3842], ["Ga", 0.5, 0.0, 0.3842], ["Ga", 0.6667, 0.3333, 0.3842], ["Ga", 0.8333, 0.6667, 0.3842], ["Ga", 0.8333, 0.1667, 0.3842], ["N", 0.1667, 0.6667, 0.3703], ["N", 0.3333, 1.0, 0.3703], ["N", 0.1667, 0.1667, 0.3703], ["N", 0.3333, 0.5, 0.3703], ["N", 0.5, 0.8333, 0.3703], ["N", 0.5, 0.3333, 0.3703], ["N", 0.6667, 0.6667, 0.3703], ["N", 0.8333, 1.0, 0.3703], ["N", 0.6667, 0.1667, 0.3703], ["N", 0.8333, 0.5, 0.3703], ["N", 0.0, 0.8333, 0.3703], ["N", 1.0, 0.3333, 0.3703], ["H", 0.3333, 1.0, 0.3481], ["H", 0.1667, 0.1667, 0.3481], ["H", 0.3333, 0.5, 0.3481], ["H", 0.5, 0.8333, 0.3481], ["H", 0.6667, 0.6667, 0.3481], ["H", 0.6667, 0.1667, 0.3481], ["H", 0.8333, 0.5, 0.3481], ["H", 0.0, 0.8333, 0.3481], ["H", 1.0, 0.3333, 0.3481], ["Ga", 0.9983, 0.5023, 0.0009], ["Ga", 0.1591, 0.8301, 0.0012], ["Ga", 0.9974, 0.0039, 0.9999], ["Ga", 0.163, 0.3337, 0.0006], ["Ga", 0.3288, 0.6661, 0.0031], ["Ga", 0.3275, 0.1611, 0.9981], ["Ga", 0.4914, 0.4921, 0.9992], ["Ga", 0.6643, 0.8351, 0.9981], ["Ga", 0.4996, 0.0006, 0.0008], ["Ga", 0.6677, 0.3337, 0.0018], ["Ga", 0.828, 0.6661, 0.9982], ["Ga", 0.8327, 0.1681, 0.0004], ["N", 0.1618, 0.6675, 0.0155], ["N", 0.3304, 0.9971, 0.0134], ["N", 0.1663, 0.1679, 0.0138], ["N", 0.3304, 0.4981, 0.0145], ["N", 0.4987, 0.8328, 0.0139], ["N", 0.4957, 0.3274, 0.013], ["N", 0.6588, 0.664, 0.0117], ["N", 0.8301, 1.0, 0.0137], ["N", 0.6665, 0.1662, 0.0149], ["N", 0.8327, 0.5049, 0.0144], ["N", 0.9916, 0.834, 0.0137], ["N", 0.9968, 0.3342, 0.0146], ["Ga", 0.1656, 0.6668, 0.0573], ["Ga", 0.3331, 1.0, 0.0561], ["Ga", 0.167, 0.1667, 0.0562], ["Ga", 0.3331, 0.4992, 0.0567], ["Ga", 0.5008, 0.8337, 0.0564], ["Ga", 0.499, 0.3321, 0.0559], ["Ga", 0.6657, 0.6665, 0.0553], ["Ga", 0.833, 0.9999, 0.0562], ["Ga", 0.6671, 0.1666, 0.0569], ["Ga", 0.8338, 0.5015, 0.0565], ["Ga", 0.9982, 0.8332, 0.0561], ["Ga", 0.9996, 0.3333, 0.0566], ["N", 0.0, 0.5, 0.0704], ["N", 0.1667, 0.8333, 0.0704], ["N", 0.0, 0.0, 0.0704], ["N", 0.1667, 0.3333, 0.0704], ["N", 0.3333, 0.6667, 0.0704], ["N", 0.3333, 0.1667, 0.0704], ["N", 0.5, 0.5, 0.0704], ["N", 0.6667, 0.8333, 0.0704], ["N", 0.5, 0.0, 0.0704], ["N", 0.6667, 0.3333, 0.0704], ["N", 0.8333, 0.6667, 0.0704], ["N", 0.8333, 0.1667, 0.0704], ["Ga", 0.0, 0.5, 0.1129], ["Ga", 0.1667, 0.8333, 0.1129], ["Ga", 0.0, 0.0, 0.1129], ["Ga", 0.1667, 0.3333, 0.1129], ["Ga", 0.3333, 0.6667, 0.1129], ["Ga", 0.3333, 0.1667, 0.1129], ["Ga", 0.5, 0.5, 0.1129], ["Ga", 0.6667, 0.8333, 0.1129], ["Ga", 0.5, 0.0, 0.1129], ["Ga", 0.6667, 0.3333, 0.1129], ["Ga", 0.8333, 0.6667, 0.1129], ["Ga", 0.8333, 0.1667, 0.1129], ["N", 0.1667, 0.6667, 0.1269], ["N", 0.3333, 1.0, 0.1269], ["N", 0.1667, 0.1667, 0.1269], ["N", 0.3333, 0.5, 0.1269], ["N", 0.5, 0.8333, 0.1269], ["N", 0.5, 0.3333, 0.1269], ["N", 0.6667, 0.6667, 0.1269], ["N", 0.8333, 1.0, 0.1269], ["N", 0.6667, 0.1667, 0.1269], ["N", 0.8333, 0.5, 0.1269], ["N", 0.0, 0.8333, 0.1269], ["N", 1.0, 0.3333, 0.1269], ["Ga", 0.1667, 0.6667, 0.1694], ["Ga", 0.3333, 1.0, 0.1694], ["Ga", 0.1667, 0.1667, 0.1694], ["Ga", 0.3333, 0.5, 0.1694], ["Ga", 0.5, 0.8333, 0.1694], ["Ga", 0.5, 0.3333, 0.1694], ["Ga", 0.6667, 0.6667, 0.1694], ["Ga", 0.8333, 1.0, 0.1694], ["Ga", 0.6667, 0.1667, 0.1694], ["Ga", 0.8333, 0.5, 0.1694], ["Ga", 0.0, 0.8333, 0.1694], ["Ga", 1.0, 0.3333, 0.1694], ["N", 0.0, 0.5, 0.1833], ["N", 0.1667, 0.8333, 0.1833], ["N", 0.0, 0.0, 0.1833], ["N", 0.1667, 0.3333, 0.1833], ["N", 0.3333, 0.6667, 0.1833], ["N", 0.3333, 0.1667, 0.1833], ["N", 0.5, 0.5, 0.1833], ["N", 0.6667, 0.8333, 0.1833], ["N", 0.5, 0.0, 0.1833], ["N", 0.6667, 0.3333, 0.1833], ["N", 0.8333, 0.6667, 0.1833], ["N", 0.8333, 0.1667, 0.1833], ["Ga", 0.0, 0.5, 0.2259], ["Ga", 0.1667, 0.8333, 0.2259], ["Ga", 0.0, 0.0, 0.2259], ["Ga", 0.1667, 0.3333, 0.2259], ["Ga", 0.3333, 0.6667, 0.2259], ["Ga", 0.3333, 0.1667, 0.2259], ["Ga", 0.5, 0.5, 0.2259], ["Ga", 0.6667, 0.8333, 0.2259], ["Ga", 0.5, 0.0, 0.2259], ["Ga", 0.6667, 0.3333, 0.2259], ["Ga", 0.8333, 0.6667, 0.2259], ["Ga", 0.8333, 0.1667, 0.2259], ["N", 0.1667, 0.6667, 0.2398], ["N", 0.3333, 1.0, 0.2398], ["N", 0.1667, 0.1667, 0.2398], ["N", 0.3333, 0.5, 0.2398], ["N", 0.5, 0.8333, 0.2398], ["N", 0.5, 0.3333, 0.2398], ["N", 0.6667, 0.6667, 0.2398], ["N", 0.8333, 1.0, 0.2398], ["N", 0.6667, 0.1667, 0.2398], ["N", 0.8333, 0.5, 0.2398], ["N", 0.0, 0.8333, 0.2398], ["N", 1.0, 0.3333, 0.2398], ["H", 0.3333, 1.0, 0.262], ["H", 0.1667, 0.1667, 0.262], ["H", 0.3333, 0.5, 0.262], ["H", 0.5, 0.8333, 0.262], ["H", 0.6667, 0.6667, 0.262], ["H", 0.6667, 0.1667, 0.262], ["H", 0.8333, 0.5, 0.262], ["H", 0.0, 0.8333, 0.262], ["H", 1.0, 0.3333, 0.262], ["O", 0.4409, 0.432, 0.9606], ["Ta", 0.4027, 0.4313, 0.9216], ["O", 0.4942, 0.4682, 0.6492], ["O", 0.3961, 0.3046, 0.8879], ["O", 0.9896, 0.7993, 0.76], ["O", 0.0042, 0.4959, 0.9605], ["O", 0.3435, 0.5579, 0.9172], ["O", 0.3765, 0.887, 0.6968], ["O", 0.51, 0.4413, 0.8148], ["O", 0.2726, 0.9588, 0.9087], ["O", 0.0605, 0.7135, 0.8536], ["Ta", 0.8036, 0.7529, 0.777], ["O", 0.6904, 0.0765, 0.8569], ["O", 0.0096, 0.0326, 0.9594], ["O", 0.1515, 0.3714, 0.6497], ["Ta", 0.149, 0.4575, 0.7795], ["O", 0.6576, 0.9987, 0.6993], ["O", 0.6381, 0.3007, 0.8495], ["O", 0.046, 0.2262, 0.7019], ["Ta", 0.1769, 0.6734, 0.8295], ["O", 0.3198, 0.6482, 0.8029], ["O", 0.8567, 0.1838, 0.6504], ["O", 0.6806, 0.126, 0.8012], ["Ta", 0.0253, 0.1833, 0.9323], ["O", 0.8685, 0.8969, 0.7015], ["O", 0.4712, 0.9842, 0.6479], ["Ta", 0.9931, 0.8663, 0.6776], ["Ta", 0.6085, 0.4385, 0.7409], ["O", 0.1947, 0.8181, 0.8036], ["O", 0.1156, 0.8201, 0.9621], ["Ta", 0.509, 0.8373, 0.6724], ["O", 0.4448, 0.1557, 0.8057], ["Ta", 0.4563, 0.5858, 0.8138], ["Ta", 0.3494, 0.2566, 0.7975], ["O", 0.06, 0.4935, 0.8175], ["Ta", 0.3476, 0.8575, 0.8891], ["O", 0.8205, 0.8813, 0.8655], ["O", 0.2131, 0.4325, 0.7449], ["O", 0.5969, 0.543, 0.9098], ["Ta", 0.9446, 0.7998, 0.8558], ["O", 0.676, 0.8743, 0.9584], ["Ta", 0.8213, 0.0943, 0.7847], ["O", 0.7103, 0.3416, 0.9634], ["Ta", 0.8034, 0.6337, 0.918], ["O", 0.8921, 0.7784, 0.8166], ["O", 0.1069, 0.9844, 0.8604], ["Ta", 0.1933, 0.1759, 0.8736], ["O", 0.0398, 0.2023, 0.8649], ["O", 0.4179, 0.9945, 0.8583], ["O", 0.172, 0.9974, 0.6954], ["Sm", 0.5319, 0.0605, 0.7309], ["O", 0.6897, 0.3778, 0.6512], ["O", 0.991, 0.9772, 0.6479], ["O", 0.8423, 0.4904, 0.9126], ["O", 0.4793, 0.162, 0.6941], ["Ta", 0.5678, 0.1309, 0.8336], ["Ta", 0.8458, 0.0579, 0.864], ["O", 0.9726, 0.2736, 0.7766], ["O", 0.7419, 0.5555, 0.7689], ["Ta", 0.5169, 0.3464, 0.673], ["O", 0.0076, 0.357, 0.9179], ["O", 0.8677, 0.0567, 0.8207], ["O", 0.8699, 0.6854, 0.651], ["O", 0.9123, 0.4022, 0.6982], ["O", 0.8548, 0.9472, 0.7656], ["O", 0.3635, 0.6954, 0.6506], ["Ta", 0.6556, 0.0046, 0.9356], ["O", 0.3726, 0.1806, 0.6492], ["O", 0.4786, 0.5969, 0.8524], ["O", 0.2712, 0.2252, 0.8361], ["Ta", 0.1725, 0.5467, 0.935], ["O", 0.4406, 0.3764, 0.7617], ["O", 0.9671, 0.7991, 0.9096], ["O", 0.6316, 0.7192, 0.7983], ["O", 0.6755, 0.9972, 0.7529], ["Sm", 0.5794, 0.4596, 0.8605], ["O", 0.1402, 0.3301, 0.9607], ["O", 0.511, 0.8899, 0.9072], ["O", 0.8442, 0.0667, 0.9089], ["Ta", 0.8282, 0.3391, 0.9353], ["O", 0.0853, 0.0631, 0.9099], ["Ta", 0.8699, 0.526, 0.6777], ["O", 0.2847, 0.1108, 0.9588], ["O", 0.1943, 0.6899, 0.9112], ["O", 0.2023, 0.2985, 0.9102], ["O", 0.1263, 0.611, 0.7616], ["O", 0.2737, 0.4084, 0.8002], ["Ta", 0.996, 0.3126, 0.6741], ["O", 0.17, 0.8705, 0.6494], ["O", 0.6525, 0.8621, 0.6477], ["O", 0.5364, 0.0189, 0.9615], ["Ta", 0.1481, 0.9636, 0.9367], ["O", 0.4363, 0.3714, 0.7074], ["O", 0.2061, 0.1524, 0.7718], ["Ta", 0.7127, 0.8831, 0.7232], ["O", 0.9816, 0.6947, 0.6975], ["O", 0.3159, 0.9347, 0.749], ["Sm", 0.2259, 0.2562, 0.7294], ["O", 0.6939, 0.184, 0.9156], ["O", 0.79, 0.6316, 0.8717], ["Ta", 0.1548, 0.7931, 0.7641], ["O", 0.8007, 0.6525, 0.958], ["O", 0.6829, 0.7119, 0.742], ["O", 0.2906, 0.6493, 0.9645], ["O", 0.5445, 0.7443, 0.7038], ["O", 0.9829, 0.4953, 0.649], ["O", 0.6206, 0.2834, 0.7451], ["Ta", 0.3314, 0.9997, 0.6738], ["O", 0.3054, 0.7162, 0.8601], ["O", 0.6922, 0.4766, 0.6997], ["O", 0.8435, 0.1724, 0.9586]]}, "structure_after_r2scan": {"lattice_angstrom": [[9.567, 5.524, 0.0], [-9.567, 5.524, 0.0], [0.0, 0.0, 45.993]], "sites_fractional": [["Ga", 0.0029, 0.5018, 0.609], ["Ga", 0.1687, 0.8371, 0.6096], ["Ga", 0.0022, 0.0011, 0.6092], ["Ga", 0.1691, 0.3398, 0.6108], ["Ga", 0.3382, 0.6698, 0.6111], ["Ga", 0.3396, 0.1708, 0.6092], ["Ga", 0.5023, 0.5004, 0.6102], ["Ga", 0.6691, 0.8377, 0.6088], ["Ga", 0.5013, 0.0004, 0.6085], ["Ga", 0.6744, 0.3399, 0.6102], ["Ga", 0.84, 0.6714, 0.6109], ["Ga", 0.8377, 0.1684, 0.6104], ["N", 0.171, 0.6702, 0.597], ["N", 0.3352, 0.0028, 0.5954], ["N", 0.1711, 0.1717, 0.5975], ["N", 0.3374, 0.5032, 0.5966], ["N", 0.5015, 0.835, 0.5948], ["N", 0.5062, 0.3361, 0.5956], ["N", 0.6707, 0.6687, 0.5974], ["N", 0.8372, 0.0034, 0.5957], ["N", 0.6705, 0.1702, 0.5972], ["N", 0.8374, 0.505, 0.5958], ["N", 0.0029, 0.8353, 0.5952], ["N", 0.0019, 0.3352, 0.5954], ["Ga", 0.1677, 0.6674, 0.5541], ["Ga", 0.3333, 0.0002, 0.5533], ["Ga", 0.1673, 0.1678, 0.5542], ["Ga", 0.3338, 0.5006, 0.5541], ["Ga", 0.4997, 0.8331, 0.5532], ["Ga", 0.5011, 0.3338, 0.5535], ["Ga", 0.6675, 0.6667, 0.5542], ["Ga", 0.8338, 0.0007, 0.5535], ["Ga", 0.6675, 0.1675, 0.5541], ["Ga", 0.8337, 0.5009, 0.5536], ["Ga", 0.0001, 0.8331, 0.5534], ["Ga", 0.0002, 0.3333, 0.5535], ["N", 0.0, 0.5, 0.5397], ["N", 0.1667, 0.8333, 0.5397], ["N", 0.0, 0.0, 0.5397], ["N", 0.1667, 0.3333, 0.5397], ["N", 0.3333, 0.6667, 0.5397], ["N", 0.3333, 0.1667, 0.5397], ["N", 0.5, 0.5, 0.5397], ["N", 0.6667, 0.8333, 0.5397], ["N", 0.5, 0.0, 0.5397], ["N", 0.6667, 0.3333, 0.5397], ["N", 0.8333, 0.6667, 0.5397], ["N", 0.8333, 0.1667, 0.5397], ["Ga", 0.0, 0.5, 0.4971], ["Ga", 0.1667, 0.8333, 0.4971], ["Ga", 0.0, 0.0, 0.4971], ["Ga", 0.1667, 0.3333, 0.4971], ["Ga", 0.3333, 0.6667, 0.4971], ["Ga", 0.3333, 0.1667, 0.4971], ["Ga", 0.5, 0.5, 0.4971], ["Ga", 0.6667, 0.8333, 0.4971], ["Ga", 0.5, 0.0, 0.4971], ["Ga", 0.6667, 0.3333, 0.4971], ["Ga", 0.8333, 0.6667, 0.4971], ["Ga", 0.8333, 0.1667, 0.4971], ["N", 0.1667, 0.6667, 0.4832], ["N", 0.3333, 1.0, 0.4832], ["N", 0.1667, 0.1667, 0.4832], ["N", 0.3333, 0.5, 0.4832], ["N", 0.5, 0.8333, 0.4832], ["N", 0.5, 0.3333, 0.4832], ["N", 0.6667, 0.6667, 0.4832], ["N", 0.8333, 1.0, 0.4832], ["N", 0.6667, 0.1667, 0.4832], ["N", 0.8333, 0.5, 0.4832], ["N", 0.0, 0.8333, 0.4832], ["N", 1.0, 0.3333, 0.4832], ["Ga", 0.1667, 0.6667, 0.4406], ["Ga", 0.3333, 1.0, 0.4406], ["Ga", 0.1667, 0.1667, 0.4406], ["Ga", 0.3333, 0.5, 0.4406], ["Ga", 0.5, 0.8333, 0.4406], ["Ga", 0.5, 0.3333, 0.4406], ["Ga", 0.6667, 0.6667, 0.4406], ["Ga", 0.8333, 1.0, 0.4406], ["Ga", 0.6667, 0.1667, 0.4406], ["Ga", 0.8333, 0.5, 0.4406], ["Ga", 0.0, 0.8333, 0.4406], ["Ga", 1.0, 0.3333, 0.4406], ["N", 0.0, 0.5, 0.4267], ["N", 0.1667, 0.8333, 0.4267], ["N", 0.0, 0.0, 0.4267], ["N", 0.1667, 0.3333, 0.4267], ["N", 0.3333, 0.6667, 0.4267], ["N", 0.3333, 0.1667, 0.4267], ["N", 0.5, 0.5, 0.4267], ["N", 0.6667, 0.8333, 0.4267], ["N", 0.5, 0.0, 0.4267], ["N", 0.6667, 0.3333, 0.4267], ["N", 0.8333, 0.6667, 0.4267], ["N", 0.8333, 0.1667, 0.4267], ["Ga", 0.0, 0.5, 0.3842], ["Ga", 0.1667, 0.8333, 0.3842], ["Ga", 0.0, 0.0, 0.3842], ["Ga", 0.1667, 0.3333, 0.3842], ["Ga", 0.3333, 0.6667, 0.3842], ["Ga", 0.3333, 0.1667, 0.3842], ["Ga", 0.5, 0.5, 0.3842], ["Ga", 0.6667, 0.8333, 0.3842], ["Ga", 0.5, 0.0, 0.3842], ["Ga", 0.6667, 0.3333, 0.3842], ["Ga", 0.8333, 0.6667, 0.3842], ["Ga", 0.8333, 0.1667, 0.3842], ["N", 0.1667, 0.6667, 0.3703], ["N", 0.3333, 1.0, 0.3703], ["N", 0.1667, 0.1667, 0.3703], ["N", 0.3333, 0.5, 0.3703], ["N", 0.5, 0.8333, 0.3703], ["N", 0.5, 0.3333, 0.3703], ["N", 0.6667, 0.6667, 0.3703], ["N", 0.8333, 1.0, 0.3703], ["N", 0.6667, 0.1667, 0.3703], ["N", 0.8333, 0.5, 0.3703], ["N", 0.0, 0.8333, 0.3703], ["N", 1.0, 0.3333, 0.3703], ["H", 0.3333, 1.0, 0.3481], ["H", 0.1667, 0.1667, 0.3481], ["H", 0.3333, 0.5, 0.3481], ["H", 0.5, 0.8333, 0.3481], ["H", 0.6667, 0.6667, 0.3481], ["H", 0.6667, 0.1667, 0.3481], ["H", 0.8333, 0.5, 0.3481], ["H", 0.0, 0.8333, 0.3481], ["H", 1.0, 0.3333, 0.3481], ["Ga", 0.998, 0.4993, 0.0008], ["Ga", 0.1589, 0.8278, 0.0014], ["Ga", 0.9975, 0.0015, 0.0001], ["Ga", 0.1634, 0.3315, 0.0002], ["Ga", 0.3284, 0.6636, 0.003], ["Ga", 0.3278, 0.1591, 0.9977], ["Ga", 0.4918, 0.4895, 0.9996], ["Ga", 0.6644, 0.8324, 0.9983], ["Ga", 0.4998, 0.9982, 0.0008], ["Ga", 0.6675, 0.331, 0.0019], ["Ga", 0.8283, 0.6637, 0.9982], ["Ga", 0.8324, 0.165, 0.0005], ["N", 0.1614, 0.6649, 0.0155], ["N", 0.3306, 0.9953, 0.0133], ["N", 0.1671, 0.1662, 0.0137], ["N", 0.3305, 0.4958, 0.0145], ["N", 0.4984, 0.8303, 0.0139], ["N", 0.496, 0.3247, 0.0132], ["N", 0.6593, 0.6618, 0.0119], ["N", 0.8301, 0.9976, 0.0139], ["N", 0.6664, 0.1634, 0.015], ["N", 0.8328, 0.5024, 0.0143], ["N", 0.9918, 0.8319, 0.0137], ["N", 0.9972, 0.3316, 0.0145], ["Ga", 0.1655, 0.6664, 0.0572], ["Ga", 0.3332, 0.9999, 0.056], ["Ga", 0.1672, 0.1668, 0.0561], ["Ga", 0.333, 0.4988, 0.0566], ["Ga", 0.5007, 0.8334, 0.0564], ["Ga", 0.4989, 0.3316, 0.056], ["Ga", 0.6658, 0.6662, 0.0554], ["Ga", 0.8329, 0.9997, 0.0562], ["Ga", 0.6671, 0.1662, 0.0568], ["Ga", 0.8339, 0.5013, 0.0564], ["Ga", 0.9981, 0.833, 0.0562], ["Ga", 0.9997, 0.3331, 0.0566], ["N", 0.0, 0.5, 0.0704], ["N", 0.1667, 0.8333, 0.0704], ["N", 0.0, 0.0, 0.0704], ["N", 0.1667, 0.3333, 0.0704], ["N", 0.3333, 0.6667, 0.0704], ["N", 0.3333, 0.1667, 0.0704], ["N", 0.5, 0.5, 0.0704], ["N", 0.6667, 0.8333, 0.0704], ["N", 0.5, 0.0, 0.0704], ["N", 0.6667, 0.3333, 0.0704], ["N", 0.8333, 0.6667, 0.0704], ["N", 0.8333, 0.1667, 0.0704], ["Ga", 0.0, 0.5, 0.1129], ["Ga", 0.1667, 0.8333, 0.1129], ["Ga", 0.0, 0.0, 0.1129], ["Ga", 0.1667, 0.3333, 0.1129], ["Ga", 0.3333, 0.6667, 0.1129], ["Ga", 0.3333, 0.1667, 0.1129], ["Ga", 0.5, 0.5, 0.1129], ["Ga", 0.6667, 0.8333, 0.1129], ["Ga", 0.5, 0.0, 0.1129], ["Ga", 0.6667, 0.3333, 0.1129], ["Ga", 0.8333, 0.6667, 0.1129], ["Ga", 0.8333, 0.1667, 0.1129], ["N", 0.1667, 0.6667, 0.1269], ["N", 0.3333, 1.0, 0.1269], ["N", 0.1667, 0.1667, 0.1269], ["N", 0.3333, 0.5, 0.1269], ["N", 0.5, 0.8333, 0.1269], ["N", 0.5, 0.3333, 0.1269], ["N", 0.6667, 0.6667, 0.1269], ["N", 0.8333, 1.0, 0.1269], ["N", 0.6667, 0.1667, 0.1269], ["N", 0.8333, 0.5, 0.1269], ["N", 0.0, 0.8333, 0.1269], ["N", 1.0, 0.3333, 0.1269], ["Ga", 0.1667, 0.6667, 0.1694], ["Ga", 0.3333, 1.0, 0.1694], ["Ga", 0.1667, 0.1667, 0.1694], ["Ga", 0.3333, 0.5, 0.1694], ["Ga", 0.5, 0.8333, 0.1694], ["Ga", 0.5, 0.3333, 0.1694], ["Ga", 0.6667, 0.6667, 0.1694], ["Ga", 0.8333, 1.0, 0.1694], ["Ga", 0.6667, 0.1667, 0.1694], ["Ga", 0.8333, 0.5, 0.1694], ["Ga", 0.0, 0.8333, 0.1694], ["Ga", 1.0, 0.3333, 0.1694], ["N", 0.0, 0.5, 0.1833], ["N", 0.1667, 0.8333, 0.1833], ["N", 0.0, 0.0, 0.1833], ["N", 0.1667, 0.3333, 0.1833], ["N", 0.3333, 0.6667, 0.1833], ["N", 0.3333, 0.1667, 0.1833], ["N", 0.5, 0.5, 0.1833], ["N", 0.6667, 0.8333, 0.1833], ["N", 0.5, 0.0, 0.1833], ["N", 0.6667, 0.3333, 0.1833], ["N", 0.8333, 0.6667, 0.1833], ["N", 0.8333, 0.1667, 0.1833], ["Ga", 0.0, 0.5, 0.2259], ["Ga", 0.1667, 0.8333, 0.2259], ["Ga", 0.0, 0.0, 0.2259], ["Ga", 0.1667, 0.3333, 0.2259], ["Ga", 0.3333, 0.6667, 0.2259], ["Ga", 0.3333, 0.1667, 0.2259], ["Ga", 0.5, 0.5, 0.2259], ["Ga", 0.6667, 0.8333, 0.2259], ["Ga", 0.5, 0.0, 0.2259], ["Ga", 0.6667, 0.3333, 0.2259], ["Ga", 0.8333, 0.6667, 0.2259], ["Ga", 0.8333, 0.1667, 0.2259], ["N", 0.1667, 0.6667, 0.2398], ["N", 0.3333, 1.0, 0.2398], ["N", 0.1667, 0.1667, 0.2398], ["N", 0.3333, 0.5, 0.2398], ["N", 0.5, 0.8333, 0.2398], ["N", 0.5, 0.3333, 0.2398], ["N", 0.6667, 0.6667, 0.2398], ["N", 0.8333, 1.0, 0.2398], ["N", 0.6667, 0.1667, 0.2398], ["N", 0.8333, 0.5, 0.2398], ["N", 0.0, 0.8333, 0.2398], ["N", 1.0, 0.3333, 0.2398], ["H", 0.3333, 1.0, 0.262], ["H", 0.1667, 0.1667, 0.262], ["H", 0.3333, 0.5, 0.262], ["H", 0.5, 0.8333, 0.262], ["H", 0.6667, 0.6667, 0.262], ["H", 0.6667, 0.1667, 0.262], ["H", 0.8333, 0.5, 0.262], ["H", 0.0, 0.8333, 0.262], ["H", 1.0, 0.3333, 0.262], ["O", 0.4412, 0.423, 0.9615], ["Ta", 0.4018, 0.417, 0.9225], ["O", 0.4979, 0.4629, 0.6495], ["O", 0.3948, 0.2811, 0.8917], ["O", 0.9899, 0.7736, 0.7613], ["O", 0.0007, 0.4842, 0.9606], ["O", 0.3419, 0.5434, 0.9179], ["O", 0.3809, 0.8788, 0.6968], ["O", 0.5171, 0.4252, 0.8134], ["O", 0.2759, 0.9429, 0.909], ["O", 0.068, 0.6999, 0.8547], ["Ta", 0.8066, 0.7334, 0.7784], ["O", 0.687, 0.0461, 0.8566], ["O", 0.0105, 0.0294, 0.9599], ["O", 0.1541, 0.3623, 0.65], ["Ta", 0.1519, 0.4351, 0.7798], ["O", 0.6613, 0.9814, 0.7001], ["O", 0.6402, 0.2699, 0.8491], ["O", 0.0425, 0.211, 0.7014], ["Ta", 0.1781, 0.6491, 0.8304], ["O", 0.3193, 0.6243, 0.8033], ["O", 0.857, 0.1773, 0.6504], ["O", 0.6782, 0.0957, 0.8006], ["Ta", 0.0243, 0.1727, 0.9321], ["O", 0.8721, 0.8788, 0.702], ["O", 0.4769, 0.9792, 0.6483], ["Ta", 0.0004, 0.859, 0.6771], ["Ta", 0.614, 0.4287, 0.741], ["O", 0.1977, 0.793, 0.804], ["O", 0.1157, 0.8132, 0.9624], ["Ta", 0.5115, 0.826, 0.6728], ["O", 0.4456, 0.1318, 0.805], ["Ta", 0.4593, 0.5654, 0.8141], ["Ta", 0.3526, 0.2359, 0.7977], ["O", 0.0604, 0.4702, 0.8185], ["Ta", 0.3447, 0.8348, 0.8891], ["O", 0.8218, 0.8618, 0.8673], ["O", 0.2138, 0.4065, 0.7457], ["O", 0.5945, 0.5319, 0.9104], ["Ta", 0.9492, 0.7827, 0.8569], ["O", 0.6762, 0.8662, 0.9585], ["Ta", 0.8255, 0.0696, 0.7851], ["O", 0.7061, 0.3301, 0.9636], ["Ta", 0.8021, 0.6251, 0.918], ["O", 0.8952, 0.7611, 0.8178], ["O", 0.1097, 0.9715, 0.8606], ["Ta", 0.1949, 0.162, 0.8739], ["O", 0.0402, 0.1854, 0.8641], ["O", 0.4136, 0.9663, 0.8571], ["O", 0.1781, 0.9946, 0.6958], ["Sm", 0.5381, 0.0482, 0.7332], ["O", 0.6943, 0.3732, 0.6512], ["O", 0.9942, 0.9724, 0.6484], ["O", 0.8364, 0.4785, 0.9133], ["O", 0.4808, 0.1558, 0.695], ["Ta", 0.5661, 0.1013, 0.833], ["Ta", 0.8468, 0.0371, 0.8643], ["O", 0.9749, 0.2505, 0.7775], ["O", 0.7426, 0.5376, 0.7709], ["Ta", 0.5236, 0.3426, 0.673], ["O", 0.0029, 0.3441, 0.9182], ["O", 0.8681, 0.0316, 0.8212], ["O", 0.8761, 0.6808, 0.6511], ["O", 0.9174, 0.3952, 0.6984], ["O", 0.8625, 0.9272, 0.7659], ["O", 0.3643, 0.6888, 0.6506], ["Ta", 0.6535, 0.9948, 0.9355], ["O", 0.3789, 0.1758, 0.6494], ["O", 0.4758, 0.571, 0.8527], ["O", 0.2925, 0.2191, 0.8385], ["Ta", 0.1708, 0.5301, 0.9355], ["O", 0.4406, 0.345, 0.7613], ["O", 0.9709, 0.7865, 0.9093], ["O", 0.6359, 0.7038, 0.7993], ["O", 0.6769, 0.9683, 0.7537], ["Sm", 0.5773, 0.4294, 0.861], ["O", 0.1425, 0.3272, 0.9601], ["O", 0.5094, 0.8744, 0.9076], ["O", 0.8457, 0.0552, 0.9093], ["Ta", 0.8253, 0.3281, 0.9357], ["O", 0.0859, 0.0506, 0.9104], ["Ta", 0.8772, 0.52, 0.6779], ["O", 0.2865, 0.1052, 0.9584], ["O", 0.1911, 0.672, 0.9112], ["O", 0.1979, 0.2873, 0.9093], ["O", 0.1296, 0.5873, 0.7614], ["O", 0.2778, 0.3863, 0.8005], ["Ta", 0.9981, 0.3031, 0.6741], ["O", 0.1749, 0.8676, 0.6497], ["O", 0.6543, 0.8537, 0.6478], ["O", 0.5351, 0.0097, 0.9614], ["Ta", 0.154, 0.9549, 0.9361], ["O", 0.4481, 0.3707, 0.7078], ["O", 0.2042, 0.1279, 0.7736], ["Ta", 0.7135, 0.8603, 0.7233], ["O", 0.993, 0.6893, 0.6972], ["O", 0.3148, 0.9128, 0.7498], ["Sm", 0.2258, 0.2236, 0.7282], ["O", 0.6923, 0.1729, 0.9155], ["O", 0.7925, 0.6144, 0.872], ["Ta", 0.1553, 0.7682, 0.7646], ["O", 0.8015, 0.6451, 0.9581], ["O", 0.6836, 0.6897, 0.7425], ["O", 0.2871, 0.6394, 0.9646], ["O", 0.5465, 0.726, 0.7029], ["O", 0.9865, 0.4889, 0.6488], ["O", 0.6368, 0.2801, 0.7445], ["Ta", 0.3389, 0.9951, 0.6742], ["O", 0.3067, 0.69, 0.8611], ["O", 0.7, 0.4694, 0.6999], ["O", 0.8413, 0.1639, 0.9589]]}, "definitions": "The barrier for holes is the channel's valence edge less the insulator's, and that for electrons is the insulator's conduction edge less the channel's. By our own rule, the glass's valence edge passes over one filled level for every 20 anions, which in oxides usually puts it 0.2 to 0.7 eV under the highest, and with nitrogen can put it further. Its conduction edge passes over up to as many empty levels that are spread over fewer than ten atoms.", "run_times": ["r²SCAN and HSE06 on the channel's crystal in our DFT code (4 atoms): 11 s on 16 vCPUs (Intel Xeon).", "melt, quench and vibrations of the glass with PET-MAD, 6 runs (102 atoms): 1,715 to 2,418 s each on 4 vCPUs (AMD EPYC).", "r²SCAN relaxation of the glass in our DFT code, 6 runs (102 atoms): 250 to 516 s each on 16 vCPUs (AMD EPYC, Intel Xeon).", "levels of the glass in our DFT code, once with HSE06 and twice with dielectric-dependent PBE0, 6 runs (102 atoms): 305 to 469 s each on 16 vCPUs (AMD EPYC, Intel Xeon).", "melt and quench of the insulator on the channel with PET-MAD, 10 runs (279 atoms): 1,454 to 2,737 s each on 16 vCPUs (AMD EPYC).", "r²SCAN relaxation of the stack in our DFT code, 10 runs (369 atoms): 457 to 1,137 s each on 16 vCPUs (Intel Xeon)."]}